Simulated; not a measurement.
{"formula": "Ag5Au3S4", "space_group": "P1", "property": "elastic stiffness", "method": {"name": "r²SCAN, from the stresses under strains of about 1% with the atoms relaxed, at 0 K", "program": "dft", "known_error": "In our tests of r²SCAN on semiconductors and insulators without moments, the bulk modulus was typically 6% from the measured one (167 crystals), and the shear modulus 4%, mostly too high (57)."}, "notes": ["The constants are the independent ones, in Voigt's notation, with x along a and y in the plane of a and b.", "The first three moduli are a polycrystal's, as Hill's means of Reuss's and Voigt's bounds, and they give the sound speeds and the Debye temperature. The hydrostatic bulk modulus is a single crystal's, in the limit of zero pressure. The minimum conductivity is Cahill's estimate of what vibrations alone would carry in the same solid fully disordered, at high temperature, and isn't the crystal's.", "An elastically stable crystal can still have unstable vibrations.", "The values leave out spin–orbit coupling.", "The remaining notes are on the crystal's structure and ground state.", "r²SCAN puts Cu's and Ag's filled d levels too high, so such a compound's gap is typically 0.6 to 1.1 eV too narrow, and can close."], "caution": "Some of these results are doubtful; see the notes after them.", "structure": {"cell": {"a": 4.691, "b": 4.791, "c": 12.997, "alpha": 90.72, "beta": 89.98, "gamma": 111.44}, "sites": [["Ag", "1a", 0, 0, 0], ["Ag", "1a", -0.0412, 0.8709, 0.2258], ["Ag", "1a", 0.4368, 0.0564, 0.7531], ["Ag", "1a", 0.3983, 0.4223, 0.1491], ["Ag", "1a", 0.7202, 0.3256, 0.5057], ["Au", "1a", 0.2222, 0.5608, 0.8968], ["Au", "1a", 0.2748, 0.5185, 0.6311], ["Au", "1a", 0.2321, 0.5764, 0.3703], ["S", "1a", 0.4575, 0.8755, 0.0335], ["S", "1a", 0.5867, 0.782, 0.4997], ["S", "1a", 0.9972, 0.2244, 0.764], ["S", "1a", 0.8635, 0.3335, 0.2466]], "relaxed_in": "r²SCAN", "starting_structure": "a calculated one from the Materials Project"}, "values": {"bulk_modulus_GPa": 30.0, "shear_modulus_GPa": 6.9, "young_modulus_GPa": 19.4, "poisson_ratio": 0.39, "elastically_stable": true, "elastic_constants_GPa": {"C11": 71.4, "C12": 43.8, "C13": 29.9, "C22": 67.6, "C23": 32.4, "C33": 27.6, "C44": 11.7, "C55": 6.1, "C66": 6.9, "C14": 0.7, "C15": 2.3, "C16": -2.8, "C24": -2.6, "C25": 5.2, "C26": -7.1, "C34": 4.4, "C35": 6.1, "C36": -2.0, "C45": 3.6, "C46": 3.4, "C56": 1.3}, "density_g_per_cm3": 7.69, "hydrostatic_bulk_modulus_GPa": 18.0, "bulk_modulus_bounds_GPa": [18.0, 42.1], "shear_modulus_bounds_GPa": [4.9, 9.0], "universal_anisotropy_index": 5.5, "bulk_over_shear_modulus": 4.32, "young_moduli_along_x_y_z_GPa": [32.7, 22.1, 6.8], "linear_compressibilities_along_x_y_z_per_TPa": [-8.35, -7.46, 72.0], "longitudinal_sound_speed_km_per_s": 2.26, "transverse_sound_speed_km_per_s": 0.95, "mean_sound_speed_km_per_s": 1.08, "debye_temperature_K": 113, "minimum_lattice_thermal_conductivity_W_per_m_K": 0.29}, "ground_state": {"method": "r²SCAN", "program": "dft", "energy_above_hull_meV_per_atom": 35, "magnetic_order": "none"}, "notes_on_the_results": {"notes": ["The crystal is so anisotropic that its polycrystal's moduli are only a rough guide.", "The remaining notes are on the crystal's structure and ground state.", "The crystal's relaxation moved far from the starting structure.", "Started from a learned potential's guess instead, DFT relaxes the crystal into another form, with space group C2 and 23.47 Å³ per atom, which is 18 meV per atom lower, and which the energy above the hull doesn't count.", "Learned potentials relaxed some other structures of this formula and put them higher, and DFT didn't calculate them, so one may still be lower."]}, "run_times": {"this_property": ["r²SCAN relaxation in a fixed cell for the elastic constants, 9 runs (12 atoms, 72 k-points): from 64 s (5 steps) to 5.2 min (6 steps) on 4 vCPUs, summing to 17 min.", "r²SCAN relaxation in a fixed cell for the elastic constants, 4 runs (12 atoms, 72 k-points): from 16 s to 57 s (both of those: 5 steps) on 16 vCPUs (AMD EPYC), summing to 2.6 min.", "Together these used 1.8 vCPU-hours."]}}